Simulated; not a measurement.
{"formula": "Tl5NpS4", "space_group": "C2/m", "property": "relaxed structure and formation energy", "method": {"name": "r²SCAN+rVV10", "program": "dft", "known_error": "On compounds of Pa to Cm in our tests, with or without rVV10, it missed over 50 measured formation enthalpies by 0.07 to 0.08 eV per atom and 147 volumes by 2.2% on average."}, "notes": ["A learned potential took the relaxation's first steps, and DFT finished it. No distortion of lower symmetry was looked for, except any that an order of spins or orbitals brings, so the crystal may be unstable against one.", "The values with spin–orbit coupling rest on a further run, with no atom moved and the spins started along c. All the others leave it out. With Pa to Cm we haven't tested the coupling's effect on the formation energy against measurement, and it can differ much between functionals and between programs.", "The hull is built from a list of measured and predicted phases of these elements, in the same method. Most of those were relaxed by a learned potential and then loosely by DFT, which in a few left the potential's cell as it was.", "In our tests the cohesive energies of Th to Cm missed by up to 1 eV per atom.", "Without spin–orbit coupling, which lowers free atoms of Tl, Pb, Bi and Po, the cohesive energy is too high.", "The states at the Fermi level are averaged over about 0.1 eV.", "A label such as Tl1 counts that element's sites, in the structure's order.", "The formation energy is relative to hcp Tl, α-Np and orthorhombic S₈.", "Our list of phases has no other structure of this formula, so none was compared.", "A partly filled 5f shell has several states in r²SCAN, and a calculation can end in one that is up to 0.1 eV per atom above the lowest, with another gap and another ranking of the magnetic orders.", "The moments on neptunium are the spins alone, without the orbital moment, which opposes the spin and is usually as large or larger. The real moments on neptunium, and their order, may be quite different, or they may vanish.", "Neptunium has no stable isotope, so this crystal is radioactive.", "r²SCAN+rVV10 can give a metal moments that are too large, or that the real one lacks, and can choose the wrong order."], "caution": "Some of these results are doubtful; see the notes after them.", "structure": {"cell": {"a": 18.075, "b": 4.116, "c": 8.323, "beta": 111.79}, "sites": [["Tl", "2a", 0, 0, 0], ["Tl", "4i", 0.303, 0, 0.1908], ["Tl", "4i", 0.3466, 0, 0.7117], ["Np", "2c", 0, 0, 0.5], ["S", "4i", 0.161, 0, 0.538], ["S", "4i", 0.468, 0, 0.2564]], "relaxed_in": "r²SCAN+rVV10", "before_relaxation": {"source": "a calculated one from the Alexandria database", "space_group": "C2/m", "cell": {"a": 18.509, "b": 4.111, "c": 8.439, "beta": 107.48}, "sites": [["Tl", "2a", 0, 0, 0], ["Tl", "4i", 0.3191, 0, 0.1858], ["Tl", "4i", 0.3432, 0, 0.6984], ["Np", "2c", 0, 0, 0.5], ["S", "4i", 0.1546, 0, 0.5504], ["S", "4i", 0.4834, 0, 0.2756]]}}, "values": {"formation_energy_eV_per_atom": -0.835, "energy_above_hull_meV_per_atom": 29, "cohesive_energy_eV_per_atom": 3.73, "band_gap_eV": 0.0, "states_at_fermi_level_per_eV_per_atom": 0.19, "unenhanced_sommerfeld_coefficient_mJ_per_K2_per_mol_of_atoms": 0.44, "density_g_per_cm3": 8.01, "volume_Å3_per_atom": 28.75, "magnetic_order": "ferromagnetic", "kind_of_order_is_decided_in_this_method": false, "net_moment_μB_per_formula_unit": 3.88, "formation_energy_with_spin_orbit_eV_per_atom": -0.763, "band_gap_with_spin_orbit_eV": 0.0, "states_at_fermi_level_with_spin_orbit_per_eV_per_atom": 0.23, "dimensions_of_bonding": 3, "is_polar": false, "nearest_neighbours_Å": {"Np–S": 2.79, "Tl–S": 2.83}, "neighbours": {"Tl1": "4 S at 3.17 Å and 4 Tl at 3.57 Å", "Tl2": "3 S (1 at 2.83 and 2 at 2.94 Å) and 4 Tl (2 at 3.67 and 2 at 3.72 Å)", "Tl3": "4 S (2 at 2.89, 1 at 3.12 and 1 at 3.26 Å) and 4 Tl (2 at 3.57 and 2 at 3.72 Å)", "Np": "6 S (4 at 2.79 and 2 at 2.81 Å) [NpS₆ octahedron, angles 85 to 95°]", "S1": "1 Np at 2.81 Å and 5 Tl (2 at 2.89, 2 at 2.94 and 1 at 3.12 Å)", "S2": "2 Np at 2.79 Å and 4 Tl (1 at 2.83, 2 at 3.17 and 1 at 3.26 Å)"}, "lowest_mixture_of_other_formulas": [{"formula": "Tl4NpS4", "space_group": "C2/m", "share_of_atoms": 0.9, "formation_energy_eV_per_atom": -0.96, "structure_is_from": "Alexandria"}, {"formula": "Tl", "share_of_atoms": 0.1}], "energy_above_that_mixture_meV_per_atom": 29}, "notes_on_the_results": {"notes": ["Through its 4 S, Tl1 shares edges with 2 Tl and 2 Np, and corners with 8 Tl (Tl–S–Tl 67 to 108°) and 4 Np. Through its 3 S, Tl2 shares edges with 1 Tl and 2 Np, and corners with 9 Tl (Tl–S–Tl 76 to 174°). Through its 4 S, Tl3 shares edges with 3 Tl and 2 Np, and corners with 9 Tl (Tl–S–Tl 67 to 174°) and 1 Np. Through its 6 S, Np shares edges with 10 Tl and 2 Np, and corners with 6 Tl.", "The magnetic order is undecided, since an order that lay near or below parallel spins in rougher runs has no final run on this structure.", "A distortion to a lower symmetry strains the crystal by up to 0.5% and shifts atoms by up to 0.01 Å, which is averaged out in the structure that is given.", "It has no gap, as the valence and conduction bands overlap, by at least 0.30 eV. r²SCAN puts the filled 5f levels of neptunium too high and the empty ones too low, which can close a gap, and then makes its magnetic order unreliable.", "With spin–orbit coupling it has no gap, as the valence and conduction bands, of both spins together, overlap by at least 0.46 eV. Without it there is none, as they overlap by at least 0.30 eV. The two overlaps come from different k-points, so a change in them needn't all be the coupling's."]}, "run_times": {"relaxation_and_ground_state": ["The learned potential PET-OMat, first guess at the structure, which DFT may not use (10 atoms): 8 s on 4 vCPUs (AMD EPYC).", "r²SCAN+rVV10 single point (10 atoms, 36 k-points, spin-polarised): 1.9 min on 4 vCPUs (Intel Xeon).", "r²SCAN+rVV10 single point, 14 runs (spin-polarised): from 24 s (10 atoms, 192 k-points, light settings) to 6.0 min (20 atoms, 80 k-points, light settings) on 16 vCPUs, summing to 28 min.", "r²SCAN+rVV10 single point (40 atoms, 48 k-points, spin-polarised, light settings): 8.5 min on 32 vCPUs (Intel Xeon).", "r²SCAN+rVV10 relaxation, 5 runs (spin-polarised): from 3.5 min (10 atoms, 135 k-points, 9 steps) to 34 min (20 atoms, 288 k-points, 3 steps) on 16 vCPUs, summing to 68 min.", "r²SCAN+rVV10 relaxation, 4 runs (spin-polarised): from 18 min (20 atoms, 288 k-points, 2 steps) to 2.5 h (40 atoms, 40 k-points, 9 steps) on 32 vCPUs, summing to 4.1 h.", "r²SCAN+rVV10 relaxation, with its SCF unconverged, 3 runs (spin-polarised): from 5.0 min (20 atoms, 80 k-points) to 14 min (20 atoms, 288 k-points) on 16 vCPUs (Intel Xeon), summing to 33 min.", "r²SCAN+rVV10 single point with band energies, 5 runs (10 atoms, 300 k-points, spin-polarised): from 2.0 min (bands at 441 k-points) to 3.9 min (bands at 15 k-points) on 16 vCPUs, summing to 16 min.", "r²SCAN+rVV10 single point with density of states (10 atoms, 72 k-points, 576-point k-mesh for the density of states, spin-polarised): 95 s on 16 vCPUs (Intel Xeon).", "r²SCAN+rVV10+SOC single point with density of states (10 atoms, 72 k-points, 576-point k-mesh for the density of states): 14 min on 16 vCPUs (Intel Xeon).", "r²SCAN+rVV10+SOC single point with band energies (10 atoms, 72 k-points, bands at 19 k-points): 7.2 min on 16 vCPUs (Intel Xeon).", "Together these used 182 vCPU-hours."]}}